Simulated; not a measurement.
{"formula": "C10H23NO4", "space_group": "P-1", "property": "spin–orbit splittings at the band edges", "method": {"name": "r²SCAN with spin–orbit coupling", "program": "dft", "known_error": "In our tests on 11 semiconductors with no atom heavier than tellurium, r²SCAN's split-off energies were typically 5% under the measured ones (in Carrier and Wei, arXiv:cond-mat/0403409), while its gaps are usually too narrow, and its spin splittings have had only one test against measurement (Sakano et al., arXiv:1205.3005)."}, "notes": ["The bands, and so the gap, were made self-consistent with spin–orbit coupling, with no atom moved.", "The crystal has an inversion, which with time reversal keeps every level twofold, so no band's spins are split.", "Coordinates of k are in the reciprocal axes of the conventional cell.", "The remaining notes are on the crystal's structure and ground state.", "In a crystal of molecules, the gap in r²SCAN+rVV10 was typically 35 to 45% narrower than by G₀W₀ in our tests."], "structure": {"cell": {"a": 6.2, "b": 7.812, "c": 11.969, "alpha": 80.99, "beta": 84.3, "gamma": 84.71}, "sites": [["C", "2i", 0.0207, 0.1415, 0.2715], ["C", "2i", 0.1246, 0.6847, 0.8945], ["C", "2i", 0.1514, 0.6761, 0.5052], ["C", "2i", 0.204, 0.7178, 0.3891], ["C", "2i", 0.256, 0.6131, 0.7064], ["C", "2i", 0.3082, 0.67, 0.582], ["C", "2i", 0.353, 0.8808, 0.7703], ["C", "2i", 0.4151, 0.7554, 0.3484], ["C", "2i", 0.4275, 0.2498, 0.5758], ["C", "2i", 0.4806, 0.2927, 0.4599], ["H", "2i", -0.0121, 0.6055, 0.8988], ["H", "2i", -0.0117, 0.6422, 0.5368], ["H", "2i", 0.0295, 0.8313, 0.1177], ["H", "2i", 0.0198, 0.9218, 0.6423], ["H", "2i", 0.0816, 0.0465, 0.2161], ["H", "2i", 0.0838, 0.792, 0.9426], ["H", "2i", 0.0834, 0.7186, 0.3292], ["H", "2i", 0.1414, 0.2349, 0.27], ["H", "2i", 0.1269, 0.5242, 0.7223], ["H", "2i", 0.1821, 0.2685, 0.8882], ["H", "2i", 0.1862, 0.5836, 0.1527], ["H", "2i", 0.2668, 0.6062, 0.9252], ["H", "2i", 0.2621, 0.2243, 0.6081], ["H", "2i", 0.2882, 0.9876, 0.8154], ["H", "2i", 0.3042, 0.0707, 0.0239], ["H", "2i", 0.3566, 0.3354, 0.0218], ["H", "2i", 0.3887, 0.8717, 0.0487], ["H", "2i", 0.3993, 0.5493, 0.7459], ["H", "2i", 0.3569, 0.3031, 0.4006], ["H", "2i", 0.4018, 0.9298, 0.6823], ["H", "2i", 0.4306, 0.5928, 0.1086], ["H", "2i", 0.4569, 0.7849, 0.2576], ["H", "2i", 0.4887, 0.8081, 0.8119], ["O", "2i", 0.0579, 0.2601, 0.8409], ["O", "2i", 0.2606, 0.9551, 0.0613], ["O", "2i", 0.321, 0.5091, 0.1447], ["O", "2i", 0.3896, 0.2715, 0.9582], ["N", "2i", 0.1782, 0.7608, 0.7735]], "relaxed_in": "r²SCAN+rVV10", "starting_structure": "a measured one from the Crystallography Open Database"}, "values": {"r²SCAN_gap_without_the_coupling_eV": 4.0, "r²SCAN_gap_with_the_coupling_eV": 4.0, "valence_top_at": "near k = (0.08, 0.42, −0.17)", "conduction_bottom_at": "zone-boundary point k = (0, 0.5, 0.5)", "valence_spin_splitting_meV": 0, "valence_spin_splitting_coefficient_α_eV_Å": 0, "conduction_spin_splitting_meV": 0, "conduction_spin_splitting_coefficient_α_eV_Å": 0}, "ground_state": {"method": "r²SCAN+rVV10", "program": "dft", "energy_above_hull_meV_per_atom": 107, "magnetic_order": "none"}, "notes_on_the_results": {"notes": ["Without the coupling, neither edge is a threefold level that lies clear of the other bands, so no split-off energy is given.", "The remaining notes are on the crystal's structure and ground state.", "Its volume ends 6% smaller than in the measured structure from which it began. The calculation leaves out thermal and zero-point expansion."]}, "run_times": {"this_property": ["r²SCAN single point, 2 runs (76 atoms): 12 s (18 k-points) and 36 s (80 k-points) on 16 vCPUs (Intel Xeon).", "r²SCAN single point with band energies, 3 runs (76 atoms, 18 k-points): from 25 s (bands at 30 k-points) to 53 s (bands at 104 k-points) on 16 vCPUs (Intel Xeon), summing to 1.8 min.", "r²SCAN+SOC single point with band energies (76 atoms, 18 k-points, with a search for the band edges over many further k-points): 38 s on 16 vCPUs (Intel Xeon).", "Together these used 51 vCPU-minutes."]}}